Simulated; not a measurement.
{"formula": "C5H7N2O3PZn", "space_group": "P2_1/c", "property": "relaxed structure and formation energy", "method": {"name": "r²SCAN+rVV10", "program": "dft", "known_error": "On molecular and organic crystals with hydrogen in our tests, none with a Hubbard U, it put 14 formation energies 0.1 eV per atom below their measured enthalpies, and made volumes 5% too small, on average. Its competing phases and elements may have used any of our builds. Put on one zero, their energies agreed within 0.13 meV per atom in nine of ten, but about one magnetic run in fifty ended in another state."}, "notes": ["The hull is built from a list of measured and predicted phases of these elements, in the same method. Most of those were relaxed by a learned potential and then loosely by DFT, which in a few left the potential's cell as it was.", "The formation energy leaves out zero-point energy, which matters with so much hydrogen, and in our tests those of compounds rich in N–H bonds lay 0.06 to 0.19 eV per atom below their measured enthalpies.", "An organic compound can lie far above the hull and still keep, since its bonds change only over high barriers.", "The groups are judged by their atoms' distances, and leave out bonds to metals.", "A label such as C1 counts that element's sites, in the structure's order.", "Our list of phases has no other structure of this formula, so none was compared.", "The gap in r²SCAN+rVV10 is typically 20 to 30% too narrow, by our tests."], "values": {"formation_energy_eV_per_atom": -0.62, "energy_above_hull_meV_per_atom": 146, "cohesive_energy_eV_per_atom": 4.74, "band_gap_eV": 3.22, "gap_is_direct": false, "least_direct_gap_eV": 3.24, "density_g_per_cm3": 2.17, "volume_Å3_per_atom": 9.65, "magnetic_order": "none", "covalent_groups_of_non_metals_per_formula_unit": {"C5H6N2": 1, "HPO3": 1}, "dimensions_of_bonding": 2, "is_polar": false, "nearest_neighbours_Å": {"N–H": 1.01, "C–H": 1.08, "C–N": 1.34, "P–H": 1.41, "P–O": 1.52, "Zn–O": 1.93}, "neighbours": {"Zn": "3 O (1 at 1.93 and 2 at 1.94 Å) and 1 N at 2.01 Å [ZnO₃N tetrahedron, angles 102 to 115°]", "C1": "2 N at 1.34 and 1.36 Å and 1 C at 1.41 Å", "C2, C4 and C5": "1 H at 1.08 Å and 2 C at 1.37 to 1.41 Å (C–C–C 118 to 120°)", "C3": "1 H at 1.08 Å, 1 N at 1.35 Å and 1 C at 1.37 Å (N–C–C 124°)", "P": "1 H at 1.41 Å and 3 O (1 at 1.52, 1 at 1.53 and 1 at 1.54 Å)", "O1, O2 and O3": "1 P at 1.52 to 1.54 Å and 1 Zn at 1.93 to 1.94 Å (P–O–Zn 124 to 135°)", "N1": "2 H at 1.01 and 1.02 Å (116° apart) and 1 C at 1.34 Å", "N2": "2 C at 1.35 and 1.36 Å (119° apart) and 1 Zn at 2.01 Å", "H1": "1 N at 1.02 Å, facing 1 O at 1.91 Å (N–H···O 171°)", "H2": "1 N at 1.01 Å, facing 1 O at 2.31 Å (N–H···O 149°)", "H3": "1 P at 1.41 Å", "H4, H5, H6 and H7": "1 C at 1.08 Å"}, "lowest_mixture_of_other_formulas": [{"formula": "NH4Zn(NH3)PO4", "space_group": "P2_1/c", "share_of_atoms": 0.553, "formation_energy_eV_per_atom": -1.19}, {"formula": "C", "share_of_atoms": 0.237}, {"formula": "CH4", "space_group": "I-43m", "share_of_atoms": 0.132, "formation_energy_eV_per_atom": -0.258, "structure_is_from": "the Materials Project"}, {"formula": "Zn4P6ON12", "space_group": "I-43m", "share_of_atoms": 0.041, "formation_energy_eV_per_atom": -0.74, "structure_is_from": "the Materials Project"}, {"formula": "NH4Zn4(NH3)(PO4)3", "space_group": "P-1", "share_of_atoms": 0.02, "formation_energy_eV_per_atom": -1.649, "structure_is_from": "the Materials Project"}, {"formula": "Zn2PN3", "space_group": "Cmc2_1", "share_of_atoms": 0.017, "formation_energy_eV_per_atom": -0.601, "structure_is_from": "the Materials Project"}], "energy_above_that_mixture_meV_per_atom": 146}, "measured": ["Measured at an unlisted temperature: a = 11.348 Å, b = 7.108 Å, c = 10.426 Å and β = 111.59° (Liang et al., Chemical Communications, 2003; COD 7104039). The relaxed volume is 6.2% smaller. In the measured cell, the relaxed fractional coordinates put every atom but H within 0.17 Å of its measured place, and every H within 0.37 Å. A measured place of H is often rough, above all where it was found with X-rays, which hardly see H and put it too near the atom that it is bonded to.", "Measured: volume 10.29 Å³/atom (293 K, diffraction)."], "structure": {"cell": {"a": 11.097, "b": 6.963, "c": 10.226, "beta": 111.78}, "sites": [["Zn", "4e", 0.1277, 0.0329, 0.2071], ["C", "4e", 0.2458, 0.6637, 0.1599], ["C", "4e", 0.3467, 0.5266, 0.1944], ["C", "4e", 0.3643, 0.6629, 0.862], ["C", "4e", 0.4562, 0.5512, 0.3127], ["C", "4e", 0.4658, 0.7096, 0.4006], ["P", "4e", 0.1494, 0.122, 0.9083], ["O", "4e", 0.0378, 0.0372, 0.7848], ["O", "4e", 0.1099, 0.165, 0.0342], ["O", "4e", 0.208, 0.199, 0.3688], ["N", "4e", 0.1412, 0.6459, 0.0405], ["N", "4e", 0.2567, 0.6817, 0.744], ["H", "4e", 0.0582, 0.7216, 0.0232], ["H", "4e", 0.1307, 0.5203, -0.012], ["H", "4e", 0.2498, -0.0146, 0.953], ["H", "4e", 0.3343, 0.096, 0.6257], ["H", "4e", 0.3655, 0.537, 0.9247], ["H", "4e", 0.4498, 0.2323, 0.0043], ["H", "4e", 0.4661, 0.5534, 0.6613]], "relaxed_in": "r²SCAN+rVV10", "before_relaxation": {"source": "a measured one from the Crystallography Open Database", "space_group": "P2_1/c", "cell": {"a": 11.348, "b": 7.108, "c": 10.426, "beta": 111.59}, "sites": [["Zn", "4e", 0.1275, 0.0372, 0.2089], ["C", "4e", 0.2463, 0.6709, 0.1653], ["C", "4e", 0.3461, 0.5369, 0.2003], ["C", "4e", 0.364, 0.6574, 0.861], ["C", "4e", 0.4521, 0.562, 0.3147], ["C", "4e", 0.4615, 0.7199, 0.3987], ["P", "4e", 0.1464, 0.1308, 0.9125], ["O", "4e", 0.0337, 0.0529, 0.7939], ["O", "4e", 0.1163, 0.1679, 0.0418], ["O", "4e", 0.2004, 0.194, 0.372], ["N", "4e", 0.1435, 0.6495, 0.0499], ["N", "4e", 0.2571, 0.6756, 0.7453], ["H", "4e", 0.085, 0.712, 0.038], ["H", "4e", 0.137, 0.564, 0.007], ["H", "4e", 0.234, 0.01, 0.942], ["H", "4e", 0.339, 0.059, 0.645], ["H", "4e", 0.365, 0.557, 0.912], ["H", "4e", 0.466, 0.246, 0.017], ["H", "4e", 0.483, 0.518, 0.66]]}}, "notes_on_the_results": {"notes": ["DFT reaches this structure both by itself and after a learned potential has taken the relaxation's first steps. No distortion of lower symmetry was looked for, except any that an order of spins or orbitals brings, so the crystal may be unstable against one.", "Its volume ends 6% smaller than in the measured structure from which it began. The calculation leaves out thermal and zero-point expansion.", "Through its 3 O and 1 N, Zn shares corners with 3 P. Through its 3 O, P shares corners with 3 Zn. That count leaves out C.", "The strongest bonds, judged by their lengths, form layers, and the shortest contact between those is H–H at 2.34 Å. Between atoms other than H it is C–C at 3.28 Å.", "The formation energy is relative to hcp Zn, graphite, black P (measured enthalpies usually start from red P or else from white P, which lies higher), O₂ molecules, N₂ molecules and H₂ molecules.", "The relaxed crystal is itself among the listed phases, and the Materials Project or the COD lists a sample in its space group.", "No moments survive from a start with parallel spins.", "The band gap is indirect, from Γ to the zone-boundary point k = (0.5, 0, 0). The least direct gap lies at Γ. Here k is in the reciprocal axes of the conventional cell."]}, "run_times": {"relaxation_and_ground_state": ["The learned potential PET-MAD, first guess at the structure, which DFT may not use (76 atoms): 44 s on 4 vCPUs (AMD EPYC).", "r²SCAN+rVV10 single point, 2 runs (76 atoms, 18 k-points, spin-polarised): 16 to 19 s each on 16 vCPUs (AMD EPYC).", "r²SCAN+rVV10 relaxation, 4 runs (76 atoms): from 15 s (12 k-points, 5 steps) to 40 s (18 k-points, 11 steps) on 16 vCPUs (AMD EPYC), summing to 1.9 min.", "r²SCAN+rVV10 single point with band energies, 2 runs (76 atoms, 18 k-points): 20 s (bands at 21 k-points) and 39 s (bands at 59 k-points) on 16 vCPUs (AMD EPYC).", "Together these used 58 vCPU-minutes."]}}